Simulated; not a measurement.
{"formula": "Ga2TeS2", "space_group": "Cc", "property": "point defect", "of": {"defect": "Te on Ga's site", "site": ["Ga", "4a", 0, 0.0707, 0]}, "method": {"name": "DD-RSH-CAM supercell at one k-point, with the atoms held where r²SCAN+rVV10 left them after a search in PBEsol, and corrected for its size", "program": "VASP 6.6.1, with our DFT code for the band gap and the permittivities, and pydefect 0.10.1 for the correction"}, "notes": ["Charges from +3 to −3 were calculated, in a supercell of 50 atoms whose images lie 10.5 Å apart. There, at one mean-value k-point, away from Γ, VASP relaxed 31 defect structures with PBEsol, and then, with r²SCAN+rVV10, the best at each charge that the defect held. A relaxation stops, often at its first step in the second functional, once it is predicted to gain under 4 meV more in the first or 8 meV in the second, and that gain is counted. One that runs out of steps may have up to 50 meV left. The size correction (after Kumagai and Oba) uses a static permittivity of 9.4 to 14.1 by axis. Of two sites it is on the one that is lowest at a charge of +3, by 0.83 eV in PBEsol. Its other charges were started only there, and on another site its levels may differ.", "Only the nearest neighbours are listed, so longer bonds may be left out.", "The remaining notes are on the crystal's structure and ground state.", "The gap in r²SCAN+rVV10 is typically 20 to 30% too narrow, by our tests.", "With spin–orbit coupling a gap in r²SCAN+rVV10 is usually too narrow, so it needn't be nearer the real one than the gap without."], "caution": "Some of these results are doubtful; see the notes after them.", "values": {"host_band_gap_eV": 2.9, "stable_charges": [3, 2, 1, 0, -1, -2, -3], "transition_levels": [{"charges": "+3/+2", "above_valence_band_eV": 0.25, "below_conduction_band_eV": 2.65}, {"charges": "+2/+1", "above_valence_band_eV": 0.31, "below_conduction_band_eV": 2.59}, {"charges": "+1/0", "above_valence_band_eV": 1.42, "below_conduction_band_eV": 1.49}, {"charges": "0/-1", "above_valence_band_eV": 1.43, "below_conduction_band_eV": 1.47}, {"charges": "-1/-2", "above_valence_band_eV": 2.28, "below_conduction_band_eV": 0.62}, {"charges": "-2/-3", "above_valence_band_eV": 2.65, "below_conduction_band_eV": 0.25}]}, "structure": {"cell": {"a": 11.956, "b": 6.483, "c": 7.385, "beta": 119.77}, "sites": [["Ga", "4a", 0, 0.0707, 0], ["Ga", "4a", 0.1481, 0.4065, 0.4809], ["Te", "4a", 0.3529, 0.3598, 0.0979], ["S", "4a", 0.0313, 0.4126, 0.1149], ["S", "4a", 0.1877, 0.0886, 0.6061]], "relaxed_in": "r²SCAN+rVV10", "starting_structure": "a calculated one from the Open Quantum Materials Database"}, "ground_state": {"method": "r²SCAN+rVV10", "program": "our DFT code", "energy_above_hull_meV_per_atom": 58, "magnetic_order": "none"}, "notes_on_the_results": {"notes": ["VASP then ran DD-RSH-CAM on eight of the defect's structures and on the perfect cell, with the atoms held. Those are the states that were stable in r²SCAN or might become so, and the hybrid hasn't tested any other charge. The valence-band top is the perfect cell's highest level, moved by r²SCAN's step from its k-point to the true top, and the gap of 2.9 eV is DD-RSH-CAM's by our DFT code. These values leave out spin–orbit coupling, which narrows the ground state's gap by 0.11 eV. DD-RSH-CAM's share of exact exchange falls from 100% at short range to 15% at long range, which is the inverse of the crystal's electronic permittivity, and is half way between at 0.4 Å.", "As the Fermi level rises through the gap, the defect's charge goes from +3 to +2, then +1, then 0, then −1, then −2, then −3. (+3/+2) lies 0.25 eV above the valence-band top and 2.65 eV below the conduction-band bottom. (+2/+1) lies 0.31 eV above the valence-band top and 2.59 eV below the conduction-band bottom. (+1/0) lies 1.42 eV above the valence-band top and 1.49 eV below the conduction-band bottom. (0/−1) lies 1.43 eV above the valence-band top and 1.47 eV below the conduction-band bottom. (−1/−2) lies 2.28 eV above the valence-band top and 0.62 eV below the conduction-band bottom. (−2/−3) lies 2.65 eV above the valence-band top and 0.25 eV below the conduction-band bottom.", "Counting from the valence-band top, the study from r²SCAN+rVV10's energies, in HSE06's gap of 2.5 eV, has (+3/+1) at 0.02 eV; (+1/0) at 1.17 eV; (0/−1) at 1.28 eV; (−1/−2) at 2.02 eV; (−2/−3) at 2.36 eV. That puts (+3/+1) 2.51 eV, (+1/0) 1.36 eV, (0/−1) 1.25 eV, (−1/−2) 0.51 eV and (−2/−3) 0.16 eV below HSE06's conduction-band bottom. That study's energy at a charge of 0 isn't plain r²SCAN's, whose self-interaction tends to spread a carrier. The trapped hole's energy is taken from its orbital, as calculated in the same structure without that carrier.", "At a charge of +3, it has 2 S at 2.38 to 2.48 Å and 2 Te at 2.95 to 3.04 Å, where Ga had 2 S at 2.23 to 2.34 Å and 2 Te at 2.60 to 2.63 Å, and one S and one Te have formed a bond of 2.74 Å. At a charge of +2, with one unpaired electron and 70% of the atoms' spin on one S and two Te, it has 2 S at 2.41 to 2.76 Å and 2 Te at 2.93 Å, where Ga had 2 S at 2.23 to 2.34 Å and 2 Te at 2.60 to 2.63 Å, and lies 0.4 Å off the site. At a charge of +1, it has 3 S at 2.43 to 2.95 Å and 2 Te at 2.97 Å, where Ga had 2 S at 2.23 to 2.34 Å and 2 Te at 2.60 to 2.63 Å, and lies 0.4 Å off the site. At a charge of 0, with one unpaired electron and 75% of the atoms' spin on one Te and one S, it has 1 S at 2.44 Å and 2 Te at 2.96 Å, where Ga had 2 S at 2.23 to 2.34 Å and 2 Te at 2.60 to 2.63 Å (of which 1 S is now 3.05 Å away), and lies 0.6 Å off the site, and one S atom has moved 0.8 Å away from the defect's site. At a charge of −1, it has 1 S at 2.52 Å, 2 Te at 2.90 to 2.98 Å and 1 Ga at 2.98 Å, where Ga had 2 S at 2.23 to 2.34 Å and 2 Te at 2.60 to 2.63 Å (of which 1 S is now 3.35 Å away), and lies 0.8 Å off the site, and one S atom has moved 0.8 Å away from the defect's site.", "With self-interaction taken out, the study in r²SCAN traps a hole 1.28 eV from the valence-band top, at a charge of 0. Methods can differ by half an eV or more on such a carrier, even on one structure.", "That near the valence-band top, and at so high a charge, (+3/+2) may not lie in the gap at all, given the error of the correction for the cell's size. That near the conduction-band bottom, and at so high a charge, (−2/−3) may not lie in the gap at all, given the error of the correction for the cell's size.", "The charges +2 and 0 are stable by 0.03 eV at most, which is within this method's error, so they may not all be stable.", "The remaining notes are on the crystal's structure and ground state.", "The crystal lies 58 meV per atom above another structure of this formula, one from the Materials Project in space group I4_1md."], "on_the_method": {"known_error": "This sort of defect wasn't checked systematically, but donors' levels deeper than 0.1 eV were 0.4 eV from measured ones on average, and anion vacancies' 0.2 eV."}}, "run_times": {"this_property": ["Our DFT code, r²SCAN DFPT permittivity and Born charges with their ground state (10 atoms, 60 k-points, further k-points of its own for the field's response): 39 s on 16 vCPUs (Intel Xeon).", "Our DFT code, RPA@r²SCAN dielectric matrix at one q-point with its ground state (10 atoms, 4 k-points, 1,036 empty bands, 150 eV screening cutoff): 31 s on 16 vCPUs (Intel Xeon).", "Our DFT code, DD-RSH-CAM single point (10 atoms, 36 k-points): 64 s on 16 vCPUs (Intel Xeon).", "Our DFT code, DD-RSH-CAM's screened stand-in single point with band energies (10 atoms, 36 k-points, bands at 1 k-point): 43 s on 16 vCPUs (AMD EPYC).", "Our DFT code, r²SCAN single point, 2 runs (10 atoms): 8 s (36 k-points) and 23 s (180 k-points) on 4 vCPUs (AMD EPYC).", "Our DFT code, r²SCAN single point with band energies (10 atoms, 36 k-points, bands at 90 k-points): 10 s on 16 vCPUs (AMD EPYC).", "Our DFT code, r²SCAN single point with band energies, 3 runs (10 atoms): from 8 s (36 k-points, bands at 5 k-points) to 23 s (100 k-points, bands at 4 k-points) on 4 vCPUs, summing to 42 s.", "Our DFT code, HSE06 single point with band energies (10 atoms, 36 k-points, bands at 1 k-point): 84 s on 16 vCPUs (Intel Xeon).", "Our DFT code, r²SCAN DFPT Γ-point phonons, permittivity and Born charges with their ground state (10 atoms, 60 k-points, further k-points of its own for the field's response): 44 s on 16 vCPUs (AMD EPYC).", "pydefect, finite-size charge corrections, 48 runs: 2 to 4 s each on 4 vCPUs, summing to 1.9 min.", "Its runs, timed or not, include those on the perfect crystal, and the semilocal search for the defect's structures."]}}